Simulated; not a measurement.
{"formula": "Na2UHfSe4", "space_group": "P2/m", "property": "relaxed structure and formation energy", "method": {"name": "r²SCAN", "program": "dft", "known_error": "On compounds of Pa to Cm in our tests, with or without rVV10, it missed over 50 measured formation enthalpies by 0.07 to 0.08 eV per atom and 147 volumes by 2.2% on average. Its competing phases and elements may have used any of our builds. Put on one zero, their energies agreed within 0.13 meV per atom in nine of ten, but about one magnetic run in fifty ended in another state."}, "notes": ["A learned potential took the relaxation's first steps, and DFT finished it. No distortion of lower symmetry was looked for, except any that an order of spins or orbitals brings, so the crystal may be unstable against one.", "The values with spin–orbit coupling rest on a further run, with no atom moved and the spins started along c. All the others leave it out. With Pa to Cm we haven't tested the coupling's effect on the formation energy against measurement, and it can differ much between functionals and between programs.", "The hull is built from a list of measured and predicted phases of these elements, in the same method. Most of those were relaxed by a learned potential and then loosely by DFT, which in a few left the potential's cell as it was.", "In our tests the cohesive energies of 22 transition metals missed by 0.4 eV per atom on average, and a compound carries its elements' errors in proportion.", "In our tests the cohesive energies of Th to Cm missed by up to 1 eV per atom.", "The states at the Fermi level are averaged over about 0.1 eV.", "A label such as Na1 counts that element's sites, in the structure's order.", "Our list of phases has no other structure of this formula, so none was compared.", "A partly filled 5f shell has several states in r²SCAN, and a calculation can end in one that is up to 0.1 eV per atom above the lowest, with another gap and another ranking of the magnetic orders. In our tests, r²SCAN's volumes for metals with moments on uranium ran from 4% too small to 7% too large.", "The moments on uranium are the spins alone, without the orbital moment, which opposes the spin and is usually as large or larger. The real moments on uranium, and their order, may be quite different, and in many such metals they vanish.", "Uranium has no stable isotope, so this crystal is radioactive.", "DFT can miss strong correlation in the 5f bands of uranium, so the real states at the Fermi level may be quite different.", "r²SCAN can give a metal moments that are too large, or that the real one lacks, and can choose the wrong order."], "structure": {"cell": {"a": 6.936, "b": 3.967, "c": 7.425, "beta": 107.79}, "sites": [["Na", "1a", 0, 0, 0], ["Na", "1e", 0.5, 0.5, 0], ["U", "1f", 0, 0.5, 0.5], ["Hf", "1g", 0.5, 0, 0.5], ["Se", "2m", 0.2656, 0, 0.7375], ["Se", "2n", 0.2761, 0.5, 0.2744]], "relaxed_in": "r²SCAN", "before_relaxation": {"source": "a calculated one from the Alexandria database", "space_group": "P2/m", "cell": {"a": 6.864, "b": 3.942, "c": 7.52, "beta": 107.39}, "sites": [["Na", "1a", 0, 0, 0], ["Na", "1e", 0.5, 0.5, 0], ["U", "1f", 0, 0.5, 0.5], ["Hf", "1g", 0.5, 0, 0.5], ["Se", "2m", 0.2607, 0, 0.7342], ["Se", "2n", 0.2732, 0.5, 0.2755]]}}, "values": {"formation_energy_eV_per_atom": -1.497, "energy_above_hull_meV_per_atom": 51, "cohesive_energy_eV_per_atom": 4.51, "band_gap_eV": 0.0, "states_at_fermi_level_per_eV_per_atom": 0.35, "unenhanced_sommerfeld_coefficient_mJ_per_K2_per_mol_of_atoms": 0.81, "density_g_per_cm3": 6.64, "volume_Å3_per_atom": 24.31, "magnetic_order": "antiferromagnetic", "kind_of_order_is_decided_in_this_method": true, "net_moment_μB_per_formula_unit": 0.0, "formation_energy_with_spin_orbit_eV_per_atom": -1.486, "band_gap_with_spin_orbit_eV": 0.0, "states_at_fermi_level_with_spin_orbit_per_eV_per_atom": 0.41, "dimensions_of_bonding": 3, "is_polar": false, "nearest_neighbours_Å": {"Hf–Se": 2.74, "U–Se": 2.9, "Na–Se": 2.91}, "neighbours": {"Na1": "6 Se at 3.06 Å [NaSe₆ octahedron, angles 81 to 99°]", "Na2": "6 Se at 2.91 Å [NaSe₆ octahedron, angles 81 to 99°]", "U": "6 Se (2 at 2.90 and 4 at 2.91 Å) [USe₆ octahedron, angles 86 to 94°]", "Hf": "6 Se (2 at 2.74 and 4 at 2.75 Å) [HfSe₆ octahedron, angles 87 to 93°]", "Se1": "1 Hf at 2.74 Å, 3 Na (2 at 2.91 and 1 at 3.06 Å) and 2 U at 2.91 Å", "Se2": "2 Hf at 2.75 Å, 1 U at 2.90 Å and 3 Na (1 at 2.91 and 2 at 3.06 Å)"}, "shortest_distances_of_other_pairs_Å": {"Na–Na": 3.97, "U–U": 3.97, "Hf–Hf": 3.97, "U–Hf": 4.0}, "lowest_mixture_of_other_formulas": [{"formula": "NaUSe2", "space_group": "R-3m", "share_of_atoms": 0.5, "formation_energy_eV_per_atom": -1.611, "structure_is_from": "Alexandria"}, {"formula": "Na2HfSe3", "space_group": "C2/m", "share_of_atoms": 0.375, "formation_energy_eV_per_atom": -1.535, "structure_is_by_analogy": true}, {"formula": "HfSe", "space_group": "P-6m2", "share_of_atoms": 0.125, "formation_energy_eV_per_atom": -1.331, "structure_is_by_analogy": true}], "energy_above_that_mixture_meV_per_atom": 51}, "notes_on_the_results": {"notes": ["Through its 6 Se, Na1 shares edges with 6 Na, 4 U and 2 Hf, and corners with 6 Hf. Through its 6 Se, Na2 shares edges with 6 Na, 2 U and 4 Hf, and corners with 6 U. Through its 6 Se, U shares edges with 6 Na, 2 U and 4 Hf, and corners with 6 Na. Through its 6 Se, Hf shares edges with 6 Na, 4 U and 2 Hf, and corners with 6 Na.", "The formation energy is relative to bcc Na, α-U, hcp Hf and trigonal Se."]}, "run_times": {"relaxation_and_ground_state": ["The learned potential PET-OMat, first guess at the structure, which DFT may not use (8 atoms): 7 s on 4 vCPUs (AMD EPYC).", "r²SCAN single point, 3 runs (8 atoms, spin-polarised): from 2.6 min (180 k-points, light settings) to 4.8 min (50 k-points) on 4 vCPUs (Intel Xeon), summing to 10 min.", "r²SCAN single point, 16 runs (spin-polarised): from 17 s (16 atoms, 100 k-points, light settings) to 7.4 min (16 atoms, 240 k-points) on 16 vCPUs, summing to 25 min.", "r²SCAN relaxation, 3 runs (spin-polarised): from 2.3 min (16 atoms, 100 k-points, 5 steps) to 6.8 min (16 atoms, 100 k-points, 4 steps) on 16 vCPUs, summing to 12 min.", "r²SCAN single point (8 atoms, 168 k-points, light settings): 20 s on 4 vCPUs (Intel Xeon).", "r²SCAN single point with band energies (16 atoms, 240 k-points, bands at 190 k-points, spin-polarised): 3.6 min on 16 vCPUs (Intel Xeon).", "r²SCAN single point with density of states (16 atoms, 48 k-points, 384-point k-mesh for the density of states, spin-polarised): 74 s on 16 vCPUs (Intel Xeon).", "r²SCAN+SOC single point with density of states (16 atoms, 48 k-points, 384-point k-mesh for the density of states): 29 min on 16 vCPUs (Intel Xeon).", "Together these used 20 vCPU-hours."]}}